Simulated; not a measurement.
{"formula": "NaAgInF6", "space_group": "P4_2nm", "property": "electric field gradients and quadrupole couplings", "method": {"name": "r²SCAN", "program": "dft", "known_error": "In our tests on 74 crystals, none a known magnet or with a U, 83 quadrupole couplings lay typically 10% from the measured ones, but small ones can be far off, and in four salts with nearly degenerate d orbitals Fe's Mössbauer splittings were mostly 1.6 to 3 times too large."}, "notes": ["The gradients are for atoms at rest. Vzz is the tensor's principal value of largest size. A coupling is the size of eQVzz/h, for the isotope's tabulated quadrupole moment Q (Stone, IAEA, INDC(NDS)-0833, 2021). A site's number counts its element's sites in the structure's order.", "Spin–orbit coupling is left out, which can move the gradients at and beside In. In our tests it moved some heavy elements' by next to nothing, and Bi's in Bi₂Se₃ by over half.", "The gradients are those of the magnetic state, whose order, uneven filling of the orbitals or slight distortion can give a site a gradient or an asymmetry that the structure's symmetry forbids. Where it makes a site's atoms differ, the largest is given. An NQR line leaves out the hyperfine field of that order, which would split it.", "The remaining notes are on the crystal's structure and ground state.", "r²SCAN can choose the wrong magnetic order, or give one to a crystal that really has none."], "caution": "Some of these results are doubtful; see the notes after them.", "structure": {"cell": {"a": 4.95, "c": 10.475}, "sites": [["Na", "2a", 0, 0, 0], ["Ag", "2a", 0, 0, 0.3318], ["In", "2a", 0, 0, 0.6641], ["F", "4c", 0.19, 0.19, 0.5124], ["F", "4c", 0.1997, 0.1997, 0.8202], ["F", "4c", 0.2077, 0.2077, 0.1668]], "relaxed_in": "r²SCAN", "starting_structure": "a calculated one from the Alexandria database"}, "values": {"sites": {"Na": {"Vzz_1e21_V_per_m2": -1.13, "asymmetry": 0.56, "isotope": "23Na", "quadrupole_coupling_size_MHz": 2.84, "highest_NQR_line_MHz": 1.49}, "Ag": {"Vzz_1e21_V_per_m2": 27.9, "asymmetry": 0.21}, "In": {"Vzz_1e21_V_per_m2": 6.71, "asymmetry": 0.74, "Vzz_axis": "at right angles to c", "isotope": "115In", "quadrupole_coupling_size_MHz": 125, "highest_NQR_line_MHz": 19.9}, "F1": {"Vzz_1e21_V_per_m2": 7.3, "asymmetry": 0.85}, "F2": {"Vzz_1e21_V_per_m2": 13.2, "asymmetry": 0.42}, "F3": {"Vzz_1e21_V_per_m2": 9.45, "asymmetry": 0.51}}}, "ground_state": {"method": "r²SCAN", "program": "dft", "energy_above_hull_meV_per_atom": 36, "magnetic_order": "antiferromagnetic"}, "notes_on_the_results": {"notes": ["By Löwdin's projections, In's p orbital along the axis of Vzz holds 0.31 electrons, and the two across it 0.33 each on average. These counts move charge from anions to cations, so they compare only between sites with like neighbours, and to about 0.03 electron. In our tests an imbalance of under 0.2 electron followed the gradient poorly.", "Where the asymmetry is near 1, Vzz's sign and axis say little.", "The remaining notes are on the crystal's structure and ground state.", "Without a U, the gap in r²SCAN of a compound with moments on an open d shell can be several times too narrow."]}, "run_times": {"this_property": ["r²SCAN single point with electric field gradients (36 atoms, 72 k-points, spin-polarised): 2.5 min on 16 vCPUs (Intel Xeon).", "r²SCAN single point (36 atoms, 72 k-points, spin-polarised): 3.8 min on 16 vCPUs (Intel Xeon).", "Together these used 1.7 vCPU-hours."]}}